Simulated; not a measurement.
{"formula": "C9H10N4O2", "space_group": "P-1", "property": "spin–orbit splittings at the band edges", "method": {"name": "r²SCAN with spin–orbit coupling", "program": "dft", "known_error": "In our tests on 11 semiconductors with no atom heavier than tellurium, r²SCAN's split-off energies were typically 5% under the measured ones (in Carrier and Wei, arXiv:cond-mat/0403409), while its gaps are usually too narrow, and its spin splittings have had only one test against measurement (Sakano et al., arXiv:1205.3005)."}, "notes": ["The bands, and so the gap, were made self-consistent with spin–orbit coupling, with no atom moved.", "The crystal has an inversion, which with time reversal keeps every level twofold, so no band's spins are split.", "Coordinates of k are in the reciprocal axes of the conventional cell.", "The remaining notes are on the crystal's structure and ground state.", "In a crystal of molecules, the gap in r²SCAN+rVV10 was typically 35 to 45% narrower than by G₀W₀ in our tests."], "structure": {"cell": {"a": 4.463, "b": 10.051, "c": 11.313, "alpha": 107.52, "beta": 100.91, "gamma": 100.73}, "sites": [["C", "2i", 0.0085, 0.3523, 0.1229], ["C", "2i", 0.1191, 0.3563, 0.0148], ["C", "2i", 0.1631, 0.464, 0.2456], ["C", "2i", 0.1809, 0.6404, 0.66], ["C", "2i", 0.1934, 0.1974, 0.6282], ["C", "2i", 0.2448, 0.7569, 0.8866], ["C", "2i", 0.3414, 0.7517, 0.776], ["C", "2i", 0.3551, 0.1074, 0.6931], ["C", "2i", 0.4273, 0.318, 0.6137], ["H", "2i", 0.0358, 0.2429, 0.6825], ["H", "2i", 0.0468, 0.1295, 0.532], ["H", "2i", 0.182, 0.0271, 0.7091], ["H", "2i", 0.2551, 0.6351, 0.5732], ["H", "2i", 0.3105, 0.3684, 0.5515], ["H", "2i", 0.3635, 0.8435, 0.977], ["H", "2i", 0.398, 0.7249, 0.4309], ["H", "2i", 0.5173, 0.1749, 0.7863], ["H", "2i", 0.4932, 0.0516, 0.6343], ["H", "2i", 0.495, 0.5765, 0.1849], ["O", "2i", 0.2643, 0.0388, 0.1193], ["O", "2i", 0.2985, 0.1585, 0.3184], ["N", "2i", 0.0641, 0.463, 0.3511], ["N", "2i", 0.2236, 0.3673, 0.931], ["N", "2i", 0.391, 0.1411, 0.2201], ["N", "2i", 0.4085, 0.5713, 0.2609]], "relaxed_in": "r²SCAN+rVV10", "starting_structure": "a measured one from the Crystallography Open Database"}, "values": {"r²SCAN_gap_without_the_coupling_eV": 2.3, "r²SCAN_gap_with_the_coupling_eV": 2.3, "valence_top_at": "zone-boundary point k = (−0.5, 0.5, 0.5)", "conduction_bottom_at": "zone-boundary point k = (−0.5, 0.5, 0.5)", "valence_spin_splitting_meV": 0, "valence_spin_splitting_coefficient_α_eV_Å": 0, "conduction_spin_splitting_meV": 0, "conduction_spin_splitting_coefficient_α_eV_Å": 0}, "ground_state": {"method": "r²SCAN+rVV10", "program": "dft", "energy_above_hull_meV_per_atom": 335, "magnetic_order": "none"}, "notes_on_the_results": {"notes": ["Without the coupling, neither edge is a threefold level that lies clear of the other bands, so no split-off energy is given."]}, "run_times": {"this_property": ["r²SCAN single point, 2 runs (50 atoms): 8 s (24 k-points) and 20 s (108 k-points) on 16 vCPUs.", "r²SCAN single point with band energies, 2 runs (50 atoms, 24 k-points): 9 s (bands at 15 k-points) and 21 s (bands at 93 k-points) on 16 vCPUs.", "r²SCAN+SOC single point with band energies (50 atoms, 24 k-points, with a search for the band edges over many further k-points): 29 s on 16 vCPUs (Intel Xeon).", "Together these used 23 vCPU-minutes."]}}